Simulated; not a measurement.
{"formula": "NbFeB", "space_group": "P-62m", "property": "a calculation that gave no result", "of": {"calculation": "magnetocrystalline anisotropy", "settings": {"functional": "r2SCAN", "self-consistent": false}}, "method": {"name": "magnetocrystalline anisotropy, for the crystal as relaxed in r²SCAN", "program": "dft"}, "notes": ["The remaining notes are on the crystal's structure and ground state.", "A real form can lie above another if it is made at high pressure or temperature. DFT can also misrank two forms, as r²SCAN puts rutile above anatase, and hcp Co above bcc.", "r²SCAN puts the magnetic metals Cr, Fe and Co too low in energy beside many of their compounds, so one that has been made can seem unstable, most of all where that element is among its competing phases.", "r²SCAN can give a metal moments that are too large, or that the real one lacks, and can choose the wrong order."], "caution": "The crystal's structure or ground state is in some doubt; see the notes after the results.", "structure": {"cell": {"a": 6.036, "c": 3.172}, "sites": [["Nb", "3f", 0.4094, 0, 0], ["Fe", "3g", 0.7569, 0, 0.5], ["B", "1a", 0, 0, 0], ["B", "2d", "1/3", "2/3", 0.5]], "relaxed_in": "r²SCAN", "starting_structure": "a calculated one from the Materials Project"}, "ground_state": {"method": "r²SCAN", "program": "dft", "energy_above_hull_meV_per_atom": 62, "magnetic_order": "ferrimagnetic"}, "notes_on_the_results": {"notes": ["The anisotropy is not settled, since the spins' response to spin–orbit coupling comes out unstable. An unstable response may be the method's fault, or the calculated collinear order may be no minimum.", "The remaining notes are on the crystal's structure and ground state.", "Another structure of this formula, one built by analogy in space group Cmcm, lies 9 meV per atom below the crystal.", "A non-collinear magnetic order, of which none was calculated, is likely to be lower.", "In its magnetic order, a distortion shifts atoms by up to 0.01 Å, which is averaged out in the structure that is given."]}, "run_times": {"this_calculation": ["r²SCAN single point with force-theorem magnetic anisotropy, stopped by an error, 3 runs (9 atoms, 432 k-points, spin-polarised): 54 to 71 s each on 16 vCPUs (AMD EPYC), summing to 3.0 min."]}}